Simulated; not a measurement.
{"formula": "LaAg2Bi2", "space_group": "Cmcm", "property": "Bader charges", "method": {"name": "r²SCAN+rVV10, with Bader's analysis of the density", "program": "our DFT code", "known_error": "In our tests on over 100 crystals, our DFT code's and VASP's mean charges of an element differed by 0.01 e in the median, and by about 0.3 e at most, in perchlorates, where our DFT code's match a calculation with all the electrons."}, "notes": ["A Bader charge is not an oxidation state: in a salt it's usually smaller, and in an alloy it also counts how the atoms share the space.", "Our own script averages the atoms' charges, and gives any maximum of the density on a bond between two like atoms of a non-metal or metalloid to those atoms.", "Electrons between the atoms, as in an electride, count as an atom's unless the density has a maximum there.", "The values leave out spin–orbit coupling."], "structure": {"cell": {"a": 4.61, "b": 24.406, "c": 4.593}, "sites": [["La", "4c", 0, 0.1437, 0.25], ["Ag", "4c", 0, 0.5336, 0.25], ["Ag", "4c", 0, 0.9665, 0.25], ["Bi", "4c", 0, 0.3905, 0.25], ["Bi", "4c", 0, 0.7503, 0.25]], "relaxed_in": "r²SCAN+rVV10", "starting_structure": "a calculated one from the Alexandria database"}, "values": {"mean_charges_e": {"La": 1.47, "Ag": -0.14, "Bi": -0.59}, "mean_basin_volumes_Å3": {"La": 23.6, "Ag": 19.7, "Bi": 33.1}}, "ground_state": {"method": "r²SCAN+rVV10", "program": "our DFT code", "energy_above_hull_meV_per_atom": 32, "magnetic_order": "none"}, "run_times": {"this_property": ["Our DFT code, r²SCAN+rVV10 single point with Bader charges (10 atoms, 336 k-points): 21 s on 16 vCPUs (AMD EPYC)."]}}